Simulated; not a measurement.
{"formula": "YGa2", "space_group": "P6/mmm", "property": "vacancy", "of": {"defect": "Y vacancy", "charge": 0}, "method": {"name": "r²SCAN supercell, relaxed in a fixed cell", "program": "dft", "known_error": "In 25 pure metals the vacancy's energy was 0.3 eV from the measured one on average and up to 1.1 eV off; no alloy or metallic compound was checked, and of magnetic compounds only two oxides, whose O vacancies were 0.3 and 0.9 eV too high."}, "notes": ["It is in a supercell of 48 atoms that repeats every 11.0 Å.", "Its cell was run without spin, so no moment was looked for.", "In the compound the chemical potential of Y is at most its element's, and wherever it is lower, the vacancy costs less by as much."], "caution": "Some of these results are doubtful; see the notes after them.", "structure": {"cell": {"a": 4.176, "c": 4.135}, "sites": [["Y", "1a", 0, 0, 0], ["Ga", "2d", "1/3", "2/3", 0.5]], "relaxed_in": "r²SCAN", "starting_structure": "a measured one from the Crystallography Open Database"}, "values": {"formation_energy_with_its_atom_put_in_its_element_eV": 4.01, "the_same_with_no_atom_moved_eV": 4.12, "element_as": "hcp Y (space group P6_3/mmc, ferromagnetic in r²SCAN, unlike the real metal; the moments lower that metal by about 40 meV per Y atom)", "change_of_net_moment_muB": null}, "ground_state": {"method": "r²SCAN", "program": "dft", "energy_above_hull_meV_per_atom": 0, "magnetic_order": "none"}, "notes_on_the_results": {"notes": ["The energy with no atom moved is rough, since it adds the gain by relaxing as found on the relaxation's coarser k-points.", "Relaxing moves the nearest atoms: 12 Ga by between 0.23 Å inwards and 0.05 Å outwards. The distances that shorten by 0.4 Å or more, to under 3.6 Å, are 2 Ga–Ga from 4.14 to 3.52 Å.", "The final run's finer k-points raised the vacancy's energy by 0.09 eV, which is included. A learned potential (PET-OMat) gave DFT its first guess. It also pushed the atoms around this vacancy to look for other minima, and the lowest that it reached in that way led DFT to the same energy as another starting structure. From the undistorted crystal, DFT reached the same energy.", "The remaining notes are on the crystal's structure and ground state.", "Learned potentials relaxed some other structures of this formula and put them higher, and DFT didn't calculate them, so one may still be lower."]}, "run_times": {"this_property": ["The learned potential PET-OMat, relaxations of a supercell with a vacancy (47 atoms, 1 defect position): 43 s on 16 vCPUs (AMD EPYC).", "r²SCAN relaxation in a fixed cell, 3 runs (16 k-points): from 34 s (48 atoms, 4 steps) to 57 s (47 atoms, 8 steps) on 16 vCPUs, summing to 2.1 min.", "r²SCAN relaxation in a fixed cell (47 atoms, 16 k-points, 6 steps): 67 s on 4 vCPUs (AMD EPYC 9R45).", "r²SCAN single point, 2 runs (3 atoms): 6 s (256 k-points) and 11 s (2,304 k-points) on 4 vCPUs.", "r²SCAN single point, 2 runs (47 atoms): 17 s (16 k-points) and 49 s (144 k-points) on 16 vCPUs (AMD EPYC).", "Together these used 69 vCPU-minutes.", "Its runs, timed or not, include those on the perfect crystal, but not any shared ones behind its element's energy."]}}